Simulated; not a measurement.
{"formula": "InVF4", "space_group": "C2/c", "property": "electric field gradients and quadrupole couplings", "method": {"name": "r²SCAN+U (U = 1 eV on V)", "program": "dft", "known_error": "In our tests on 74 crystals, none a known magnet or with a U, 83 quadrupole couplings lay typically 10% from the measured ones, but small ones can be far off, and in four salts with nearly degenerate d orbitals Fe's Mössbauer splittings were mostly 1.6 to 3 times too large."}, "notes": ["The gradients are for atoms at rest. Vzz is the tensor's principal value of largest size. A coupling is the size of eQVzz/h, for the isotope's tabulated quadrupole moment Q (Stone, IAEA, INDC(NDS)-0833, 2021). A site's number counts its element's sites in the structure's order.", "Spin–orbit coupling is left out, which can move the gradients at and beside In. In our tests it moved some heavy elements' by next to nothing, and Bi's in Bi₂Se₃ by over half.", "The gradients are those of the magnetic state, whose order, uneven filling of the orbitals or slight distortion can give a site a gradient or an asymmetry that the structure's symmetry forbids. Where it makes a site's atoms differ, the largest is given. An NQR line leaves out the hyperfine field of that order, which would split it.", "The remaining notes are on the crystal's structure and ground state.", "In our tests on five chlorides and bromides, the gap in r²SCAN with a U was up to 1.5 eV too narrow. We have tested no fluoride, whose gap may be several eV too narrow.", "r²SCAN+U can choose the wrong magnetic order, or give one to a crystal that really has none."], "caution": "The crystal's structure or ground state is in some doubt; see the notes after the results.", "values": {"sites": {"In": {"Vzz_1e21_V_per_m2": -5.34, "asymmetry": 0.23, "Vzz_axis": "along b", "isotope": "115In", "quadrupole_coupling_size_MHz": 99.8, "highest_NQR_line_MHz": 16.6}, "V": {"Vzz_1e21_V_per_m2": -7.79, "asymmetry": 0.52, "isotope": "51V", "quadrupole_coupling_size_MHz": 9.79, "highest_NQR_line_MHz": 2.04}, "F1": {"Vzz_1e21_V_per_m2": 6.86, "asymmetry": 0.18}, "F2": {"Vzz_1e21_V_per_m2": 9.32, "asymmetry": 0.43}}}, "structure": {"cell": {"a": 13.287, "b": 5.118, "c": 5.466, "beta": 107.52}, "sites": [["In", "4e", 0, 0.2329, 0.25], ["V", "4c", 0.25, 0.25, 0], ["F", "8f", 0.1106, 0.3847, 0.9284], ["F", "8f", 0.2089, 0.0555, 0.6817]], "relaxed_in": "r²SCAN+U (U = 1 eV on V)", "starting_structure": "a calculated one from the Alexandria database"}, "ground_state": {"method": "r²SCAN+U", "program": "dft", "energy_above_hull_meV_per_atom": 0, "magnetic_order": "antiferromagnetic"}, "notes_on_the_results": {"notes": ["By Löwdin's projections, In's p orbital along the axis of Vzz holds 0.28 electrons, and the two across it 0.21 each on average. These counts move charge from anions to cations, so they compare only between sites with like neighbours, and to about 0.03 electron. In our tests an imbalance of under 0.2 electron followed the gradient poorly.", "The remaining notes are on the crystal's structure and ground state.", "The electrons with a U may settle in several states, and this is the lowest that a search found in this cell."]}, "run_times": {"this_property": ["r²SCAN+U single point with electric field gradients (12 atoms, 243 k-points, spin-polarised): 28 s on 16 vCPUs (AMD EPYC).", "r²SCAN+U single point (12 atoms, 243 k-points, spin-polarised): 34 s on 16 vCPUs (AMD EPYC).", "Together these used 17 vCPU-minutes."]}}